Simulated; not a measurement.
{"formula": "Am3O3S", "space_group": "R-3", "property": "electric field gradients and quadrupole couplings", "method": {"name": "r²SCAN", "program": "dft", "known_error": "In our tests on 74 crystals, none a known magnet or with a U, 83 quadrupole couplings lay typically 10% from the measured ones, but small ones can be far off, and in four salts with nearly degenerate d orbitals Fe's Mössbauer splittings were mostly 1.6 to 3 times too large."}, "notes": ["The gradients are for atoms at rest. Vzz is the tensor's principal value of largest size. A coupling is the size of eQVzz/h, for the isotope's tabulated quadrupole moment Q (Stone, IAEA, INDC(NDS)-0833, 2021).", "Spin–orbit coupling is left out, which can move the gradients at and beside Am. In our tests it moved some heavy elements' by next to nothing, and Bi's in Bi₂Se₃ by over half.", "The gradients are those of the magnetic state, whose order, uneven filling of the orbitals or slight distortion can give a site a gradient or an asymmetry that the structure's symmetry forbids. Where it makes a site's atoms differ, the largest is given. An NQR line leaves out the hyperfine field of that order, which would split it.", "The remaining notes are on the crystal's structure and ground state.", "Nearly all the compounds of Am from which the hull is built are copies of like elements' compounds, so a missing competing phase is likelier than usual.", "A partly filled 5f shell has several states in r²SCAN, and a calculation can end in one that is up to 0.1 eV per atom above the lowest, with another gap and another ranking of the magnetic orders. In our tests, r²SCAN's volumes for metals with moments on americium ran from 4 to 15% too large. In our tests against measurement, r²SCAN bound trivalent americium too weakly, by about 0.8 eV for each Am atom, and tetravalent by 0.4. So it can make americium divalent where it really isn't.", "The ground state's moments on americium are the spins alone, without the orbital moments that spin–orbit coupling brings. In trivalent americium, the usual kind, the orbital moment cancels the spin, so americium may really have no moment.", "DFT can miss strong correlation in the 5f bands of americium, so the real states at the Fermi level may be quite different.", "Without a U, r²SCAN can turn an insulating oxide or halide with moments into a metal.", "r²SCAN can give a metal moments that are too large, or that the real one lacks, and can choose the wrong order."], "caution": "Some of these results are doubtful; see the notes after them.", "structure": {"cell": {"a": 6.793, "c": 20.465}, "sites": [["Am", "18f", 0.0113, 0.3312, 0.2381], ["O", "18f", 0.0042, 0.3255, 0.1231], ["S", "6c", 0, 0, 0.3332]], "relaxed_in": "r²SCAN", "starting_structure": "a guess, made by putting other elements into another crystal's structure, with its cell estimated from like compounds, by learned potentials and a fit to DFT's volumes"}, "values": {"sites": {"Am": {"Vzz_1e21_V_per_m2": null}, "O": {"Vzz_1e21_V_per_m2": 0.68, "asymmetry": 0.76, "Vzz_axis": "at 65° to its shortest bond (to Am)", "isotope": "17O", "quadrupole_coupling_size_MHz": 0.422, "highest_NQR_line_MHz": 0.116}, "S": {"Vzz_1e21_V_per_m2": 2.61, "asymmetry": 0.0, "isotope": "33S", "quadrupole_coupling_size_MHz": 4.38, "highest_NQR_line_MHz": 2.19}}}, "ground_state": {"method": "r²SCAN", "program": "dft", "energy_above_hull_meV_per_atom": 39, "magnetic_order": "ferromagnetic"}, "notes_on_the_results": {"notes": ["In 10²¹ V/m², Vzz comes out as +34.7 (asymmetry 0.30) at Am. That isn't given as a value, since the f shell may be partly filled, and this calculation can't be relied on for which of its orbitals are filled.", "By Löwdin's projections, O's p orbital along the axis of Vzz holds 1.61 electrons, and the two across it 1.62 each on average. These counts move charge from anions to cations, so they compare only between sites with like neighbours, and to about 0.03 electron. In our tests an imbalance of under 0.2 electron followed the gradient poorly.", "At S, a coarser mesh of k-points may change the gradient by up to a quarter, or by 0.04 × 10²¹ V/m² where it is small.", "The remaining notes are on the crystal's structure and ground state.", "Spin–orbit coupling takes the ground state's density of states at the Fermi level from 0.85 to 1.19 per eV per atom. So large a change may come from a sharp peak, and is then unreliable."]}, "run_times": {"this_property": ["r²SCAN single point with electric field gradients, 2 runs (14 atoms, spin-polarised): 3.5 min (432 k-points) and 3.7 min (800 k-points) on 16 vCPUs (Intel Xeon).", "r²SCAN single point (14 atoms, 8×8×8 k-mesh, spin-polarised): 94 s on 16 vCPUs (Intel Xeon).", "Together these used 2.3 vCPU-hours."]}}